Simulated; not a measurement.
{"formula": "C11H15LaO10", "space_group": "P-1", "property": "electric field gradients and quadrupole couplings", "method": {"name": "r²SCAN+rVV10", "program": "dft", "known_error": "In our tests on 74 crystals, 83 quadrupole couplings of various elements lay typically 10% from the measured ones, and within 25% four times in five, though small ones can be far off."}, "notes": ["The gradients are for atoms at rest. Vzz is the tensor's principal value of largest size. A coupling is the size of eQVzz/h, for the isotope's tabulated quadrupole moment Q (Stone, IAEA, INDC(NDS)-0833, 2021). A site's number counts its element's sites in the structure's order.", "Our tests had no ²H. Where water or a CH₃, NH₃ or NH₄ group turns, a measured coupling is an average, and can be far smaller.", "The remaining notes are on the crystal's structure and ground state.", "In a crystal of molecules, the gap in r²SCAN+rVV10 was typically 35 to 45% narrower than by G₀W₀ in our tests."], "caution": "Some of these results are doubtful; see the notes after them.", "structure": {"cell": {"a": 8.119, "b": 9.237, "c": 10.849, "alpha": 105.73, "beta": 99.37, "gamma": 110.51}, "sites": [["La", "2i", 0.1615, 0.2533, 0.0887], ["H", "2i", 0.0014, 0.7701, 0.2279], ["H", "2i", 0.0123, 0.7478, 0.526], ["H", "2i", 0.1624, 0.5962, 0.2715], ["H", "2i", 0.1873, 0.5607, 0.9941], ["H", "2i", 0.1637, 0.4664, 0.6908], ["H", "2i", 0.2098, 0.6754, 0.7224], ["H", "2i", 0.2395, 0.561, 0.5743], ["H", "2i", 0.3021, 0.0466, 0.323], ["H", "2i", 0.3234, 0.5038, 0.9359], ["H", "2i", 0.333, 0.5746, 0.3424], ["H", "2i", 0.3427, 0.2672, 0.7355], ["H", "2i", 0.4408, 0.8753, 0.2059], ["H", "2i", 0.4523, 0.3212, 0.4423], ["H", "2i", 0.4951, 0.846, 0.0539], ["H", "2i", 0.5244, 0.0476, 0.1546], ["C", "2i", 0.1081, 0.865, 0.528], ["C", "2i", 0.1053, 0.9931, 0.761], ["C", "2i", 0.1523, 0.8829, 0.413], ["C", "2i", 0.1759, 1.0048, 0.6435], ["C", "2i", 0.2448, 0.8735, 0.051], ["C", "2i", 0.2705, 0.0343, 0.4137], ["C", "2i", 0.2538, 0.5783, 0.6795], ["C", "2i", 0.2933, 0.1584, 0.6461], ["C", "2i", 0.3415, 0.1723, 0.5313], ["C", "2i", 0.4393, 0.9155, 0.1199], ["C", "2i", 0.4482, 0.6284, 0.7544], ["O", "2i", 0.0213, 0.8529, 0.766], ["O", "2i", 0.0739, 0.7473, 0.2958], ["O", "2i", 0.134, 0.7228, 0.9939], ["O", "2i", 0.1305, 0.1291, 0.8481], ["O", "2i", 0.19, 0.9865, 0.0523], ["O", "2i", 0.2262, 0.4693, 0.9786], ["O", "2i", 0.2169, 0.5171, 0.2708], ["O", "2i", 0.4216, 0.3087, 0.2925], ["O", "2i", 0.4544, 0.3235, 0.5358], ["O", "2i", 0.4859, 0.6131, 0.8671]], "relaxed_in": "r²SCAN+rVV10", "starting_structure": "a measured one from the Crystallography Open Database"}, "values": {"sites": {"La": {"Vzz_1e21_V_per_m2": -3.71, "asymmetry": 0.31, "Vzz_axis": "at 41° to its shortest bond (to O)", "isotope": "139La", "quadrupole_coupling_size_MHz": 18.5, "highest_NQR_line_MHz": 3.92}, "H1": {"Vzz_1e21_V_per_m2": 3.45, "asymmetry": 0.14, "isotope": "2H", "quadrupole_coupling_size_MHz": 0.239, "highest_NQR_line_MHz": 0.187}, "H2": {"Vzz_1e21_V_per_m2": 2.92, "asymmetry": 0.06, "isotope": "2H", "quadrupole_coupling_size_MHz": 0.202, "highest_NQR_line_MHz": 0.154}, "H3": {"Vzz_1e21_V_per_m2": 3.53, "asymmetry": 0.14, "isotope": "2H", "quadrupole_coupling_size_MHz": 0.244, "highest_NQR_line_MHz": 0.191}, "H4": {"Vzz_1e21_V_per_m2": 3.27, "asymmetry": 0.14, "isotope": "2H", "quadrupole_coupling_size_MHz": 0.226, "highest_NQR_line_MHz": 0.177}, "H5": {"Vzz_1e21_V_per_m2": 2.72, "asymmetry": 0.04, "isotope": "2H", "quadrupole_coupling_size_MHz": 0.188, "highest_NQR_line_MHz": 0.143}, "H6": {"Vzz_1e21_V_per_m2": 2.7, "asymmetry": 0.03, "isotope": "2H", "quadrupole_coupling_size_MHz": 0.186, "highest_NQR_line_MHz": 0.141}, "H7": {"Vzz_1e21_V_per_m2": 2.81, "asymmetry": 0.05, "isotope": "2H", "quadrupole_coupling_size_MHz": 0.194, "highest_NQR_line_MHz": 0.148}, "H8": {"Vzz_1e21_V_per_m2": 2.88, "asymmetry": 0.08, "isotope": "2H", "quadrupole_coupling_size_MHz": 0.199, "highest_NQR_line_MHz": 0.154}, "H9": {"Vzz_1e21_V_per_m2": 3.41, "asymmetry": 0.12, "isotope": "2H", "quadrupole_coupling_size_MHz": 0.236, "highest_NQR_line_MHz": 0.184}, "H10": {"Vzz_1e21_V_per_m2": 3.4, "asymmetry": 0.13, "isotope": "2H", "quadrupole_coupling_size_MHz": 0.235, "highest_NQR_line_MHz": 0.184}, "H11": {"Vzz_1e21_V_per_m2": 2.88, "asymmetry": 0.06, "isotope": "2H", "quadrupole_coupling_size_MHz": 0.199, "highest_NQR_line_MHz": 0.152}, "H12": {"Vzz_1e21_V_per_m2": 2.76, "asymmetry": 0.03, "isotope": "2H", "quadrupole_coupling_size_MHz": 0.191, "highest_NQR_line_MHz": 0.144}, "H13": {"Vzz_1e21_V_per_m2": 2.43, "asymmetry": 0.2, "isotope": "2H", "quadrupole_coupling_size_MHz": 0.168, "highest_NQR_line_MHz": 0.134}, "H14": {"Vzz_1e21_V_per_m2": 2.75, "asymmetry": 0.03, "isotope": "2H", "quadrupole_coupling_size_MHz": 0.19, "highest_NQR_line_MHz": 0.144}, "H15": {"Vzz_1e21_V_per_m2": 2.87, "asymmetry": 0.03, "isotope": "2H", "quadrupole_coupling_size_MHz": 0.198, "highest_NQR_line_MHz": 0.15}, "C1": {"Vzz_1e21_V_per_m2": 2.23, "asymmetry": 0.07}, "C2": {"Vzz_1e21_V_per_m2": 3.89, "asymmetry": 0.43}, "C3": {"Vzz_1e21_V_per_m2": -3.56, "asymmetry": 0.28}, "C4": {"Vzz_1e21_V_per_m2": 2.4, "asymmetry": 0.48}, "C5": {"Vzz_1e21_V_per_m2": 4.18, "asymmetry": 0.49}, "C6": {"Vzz_1e21_V_per_m2": 1.7, "asymmetry": 0.09}, "C7": {"Vzz_1e21_V_per_m2": 0.96, "asymmetry": 0.56}, "C8": {"Vzz_1e21_V_per_m2": 1.95, "asymmetry": 0.09}, "C9": {"Vzz_1e21_V_per_m2": -3.52, "asymmetry": 0.02}, "C10": {"Vzz_1e21_V_per_m2": 0.86, "asymmetry": 0.25}, "C11": {"Vzz_1e21_V_per_m2": 4.36, "asymmetry": 0.46}, "O1": {"Vzz_1e21_V_per_m2": -13.1, "asymmetry": 0.51, "isotope": "17O", "quadrupole_coupling_size_MHz": 8.13, "highest_NQR_line_MHz": 2.33}, "O2": {"Vzz_1e21_V_per_m2": -16.8, "asymmetry": 0.87, "isotope": "17O", "quadrupole_coupling_size_MHz": 10.4, "highest_NQR_line_MHz": 2.8}, "O3": {"Vzz_1e21_V_per_m2": -11.1, "asymmetry": 0.74, "isotope": "17O", "quadrupole_coupling_size_MHz": 6.88, "highest_NQR_line_MHz": 1.9}, "O4": {"Vzz_1e21_V_per_m2": -13.2, "asymmetry": 0.62, "isotope": "17O", "quadrupole_coupling_size_MHz": 8.2, "highest_NQR_line_MHz": 2.31}, "O5": {"Vzz_1e21_V_per_m2": -11.6, "asymmetry": 0.77, "isotope": "17O", "quadrupole_coupling_size_MHz": 7.19, "highest_NQR_line_MHz": 1.97}, "O6": {"Vzz_1e21_V_per_m2": -13.3, "asymmetry": 0.72, "isotope": "17O", "quadrupole_coupling_size_MHz": 8.23, "highest_NQR_line_MHz": 2.28}, "O7": {"Vzz_1e21_V_per_m2": -13.6, "asymmetry": 0.77, "isotope": "17O", "quadrupole_coupling_size_MHz": 8.44, "highest_NQR_line_MHz": 2.32}, "O8": {"Vzz_1e21_V_per_m2": -10.4, "asymmetry": 0.86, "isotope": "17O", "quadrupole_coupling_size_MHz": 6.43, "highest_NQR_line_MHz": 1.74}, "O9": {"Vzz_1e21_V_per_m2": 14.3, "asymmetry": 0.7, "isotope": "17O", "quadrupole_coupling_size_MHz": 8.85, "highest_NQR_line_MHz": 2.46}, "O10": {"Vzz_1e21_V_per_m2": -11.4, "asymmetry": 0.68, "isotope": "17O", "quadrupole_coupling_size_MHz": 7.03, "highest_NQR_line_MHz": 1.96}}}, "ground_state": {"method": "r²SCAN+rVV10", "program": "dft", "energy_above_hull_meV_per_atom": 116, "magnetic_order": "none"}, "notes_on_the_results": {"notes": ["Where the asymmetry is near 1, Vzz's sign and axis say little."]}, "run_times": {"this_property": ["r²SCAN+rVV10 single point with electric field gradients (74 atoms, 60 k-points): 21 s on 16 vCPUs (AMD EPYC)."]}}